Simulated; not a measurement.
{"formula": "CsPaWO6", "space_group": "Imma", "property": "relaxed structure and formation energy", "method": {"name": "r²SCAN", "program": "dft", "known_error": "On compounds of Pa to Cm in our tests, with or without rVV10, it missed over 50 measured formation enthalpies by 0.07 to 0.08 eV per atom and 147 volumes by 2.2% on average. Its competing phases and elements may have used any of our builds. Put on one zero, their energies agreed within 0.13 meV per atom in nine of ten, but about one magnetic run in fifty ended in another state."}, "notes": ["A learned potential took the relaxation's first steps, and DFT finished it. No distortion of lower symmetry was looked for, except any that an order of spins or orbitals brings, so the crystal may be unstable against one.", "The values with spin–orbit coupling rest on a further run, with no atom moved. All the others leave it out. With Pa to Cm we haven't tested the coupling's effect on the formation energy against measurement, and it can differ much between functionals and between programs.", "The hull is built from a list of measured and predicted phases of these elements, in the same method. Most of those were relaxed by a learned potential and then loosely by DFT, which in a few left the potential's cell as it was.", "In our tests the cohesive energies of 22 transition metals missed by 0.4 eV per atom on average, and a compound carries its elements' errors in proportion.", "In our tests the cohesive energies of Th to Cm missed by up to 1 eV per atom.", "A label such as O1 counts that element's sites, in the structure's order.", "The formation energy is relative to bcc Cs, tetragonal Pa, bcc W and O₂ molecules.", "Our list of phases has no other structure of this formula, so none was compared.", "Few compounds of Pa have been made, so a missing competing phase is likelier than usual.", "Protactinium has no stable isotope, so this crystal is radioactive.", "Where empty 5f levels set the gap, that in r²SCAN can be far narrower than a hybrid functional's, and we haven't tested it against measurement.", "With spin–orbit coupling a gap in r²SCAN is usually too narrow, so it needn't be nearer the real one than the gap without."], "structure": {"cell": {"a": 7.453, "b": 7.91, "c": 10.874}, "sites": [["Cs", "4e", 0, 0.25, 0.6135], ["Pa", "4a", 0, 0, 0], ["W", "4c", 0.25, 0.25, 0.25], ["O", "4e", 0, 0.25, 0.2925], ["O", "4e", 0, 0.25, 0.9236], ["O", "16j", 0.2075, 0.0789, 0.1299]], "relaxed_in": "r²SCAN", "before_relaxation": {"source": "a calculated one from the Alexandria database", "space_group": "Imma", "cell": {"a": 7.553, "b": 7.979, "c": 11.052}, "sites": [["Cs", "4e", 0, 0.25, 0.6193], ["Pa", "4a", 0, 0, 0], ["W", "4c", 0.25, 0.25, 0.25], ["O", "4e", 0, 0.25, 0.2962], ["O", "4e", 0, 0.25, 0.926], ["O", "16j", 0.2038, 0.0773, 0.1302]]}}, "values": {"formation_energy_eV_per_atom": -2.933, "energy_above_hull_meV_per_atom": 27, "cohesive_energy_eV_per_atom": 6.5, "band_gap_eV": 2.4, "gap_is_direct": false, "least_direct_gap_eV": 2.42, "density_g_per_cm3": 6.67, "volume_Å3_per_atom": 17.81, "magnetic_order": "none", "formation_energy_with_spin_orbit_eV_per_atom": -2.94, "band_gap_with_spin_orbit_eV": 2.15, "least_direct_gap_with_spin_orbit_eV": 2.15, "dimensions_of_bonding": 3, "is_polar": false, "nearest_neighbours_Å": {"W–O": 1.91, "Pa–O": 2.15, "Cs–O": 3.37}, "neighbours": {"Cs": "12 O at 3.37 to 3.75 Å [6 more O at 4.08 to 4.12 Å]", "Pa": "6 O (2 at 2.15 and 4 at 2.19 Å) [PaO₆ octahedron]", "W": "6 O (4 at 1.91 and 2 at 1.92 Å) [WO₆ octahedron]", "O1": "2 W at 1.92 Å (152° apart) and 1 Cs at 3.49 Å", "O2": "2 Pa at 2.15 Å (134° apart) and 3 Cs (1 at 3.37 and 2 at 3.75 Å)", "O3": "1 W at 1.91 Å, 1 Pa at 2.19 Å and 2 Cs at 3.40 and 3.69 Å"}, "shortest_distances_of_other_pairs_Å": {"W–W": 3.73, "Pa–W": 3.84, "Pa–Pa": 3.95}, "lowest_mixture_of_other_formulas": [{"formula": "Pa2O5", "space_group": "R-3m", "share_of_atoms": 0.389, "formation_energy_eV_per_atom": -3.848, "structure_is_from": "our own calculations"}, {"formula": "Cs6W11O36", "space_group": "R-3c", "share_of_atoms": 0.368, "formation_energy_eV_per_atom": -2.405}, {"formula": "Cs2WO4", "space_group": "Pnma", "share_of_atoms": 0.243, "formation_energy_eV_per_atom": -2.377, "structure_is_from": "the Materials Project"}], "energy_above_that_mixture_meV_per_atom": 27}, "notes_on_the_results": {"notes": ["Through its 6 O, Pa shares corners with 2 Pa (Pa–O–Pa 134°) and 4 W. Through its 6 O, W shares corners with 4 Pa and 2 W (W–O–W 152°). That count leaves out Cs.", "No moments survive from a start with parallel spins.", "The band gap is indirect, from the zone-boundary point k = (0, 0.5, 0.5) to the zone-boundary point k = (0, 0, 1). The least direct gap lies at the zone-boundary point k = (0, 0, 1). Here k is in the reciprocal axes of the conventional cell."]}, "run_times": {"relaxation_and_ground_state": ["The learned potential PET-MAD, first guess at the structure, which DFT may not use (18 atoms): 19 s on 4 vCPUs (AMD EPYC).", "r²SCAN single point, 3 runs (18 atoms): from 15 s (3×3×3 k-mesh) to 37 s (5×5×5 k-mesh) on 4 vCPUs (Intel Xeon), summing to 82 s.", "r²SCAN relaxation (18 atoms, 3×3×3 k-mesh, 5 steps): 30 s on 4 vCPUs (Intel Xeon).", "r²SCAN single point with band energies (18 atoms, 3×3×3 k-mesh, bands at 56 k-points): 6 s on 16 vCPUs (AMD EPYC).", "r²SCAN single point with band energies (18 atoms, 3×3×3 k-mesh, bands at 30 k-points): 33 s on 4 vCPUs (Intel Xeon).", "r²SCAN+SOC single point with band energies, 2 runs (18 atoms, 3×3×3 k-mesh): 17 s (with a search for the band edges over many further k-points) and 23 s (bands at 9 k-points) on 16 vCPUs (Intel Xeon).", "Together these used 23 vCPU-minutes."]}}